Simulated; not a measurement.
{"formula": "Sr5SeS4", "space_group": "C2/m", "property": "surface energy and band edges", "of": {"face": "(1 0 1)", "termination": "Sr5SeS4, with Sr5SeS4 at 3.03 Å beneath it as cut"}, "method": {"name": "r²SCAN+rVV10 on a slab, with HSE06 for the band edges that are marked so", "program": "dft", "known_error": "In our tests on ten faces, ionisation energies were on average 0.4 eV off in HSE06 and 0.8 in r²SCAN, and up to 1.1 and 1.7 too low (MgO), and seven faces' affinities 0.3 and 0.4 eV off on average, and up to 0.9 and 1.2; the surface energy is untested."}, "notes": ["The band edges are the crystal's own, and leave out the face's states in the gap.", "The cut breaks 8.7 Sr–S (3.00 to 3.04 Å) and 2.2 Sr–Se (3.07 Å) bonds per nm², for the two new faces together.", "The slab is bare and stoichiometric. A learned potential (PET-OMat) chose its cut and starting positions, from which r²SCAN+rVV10 relaxed it, with its middle held. A reconstruction may have been missed.", "The remaining notes are on the crystal's structure and ground state.", "The gap in r²SCAN+rVV10 is typically 20 to 30% too narrow, by our tests."], "structure": {"cell": {"a": 14.216, "b": 4.285, "c": 10.502, "beta": 119.5}, "sites": [["Sr", "2a", 0, 0, 0], ["Sr", "4i", 0.2019, 0, 0.8045], ["Sr", "4i", 0.3969, 0, 0.6034], ["Se", "2c", 0, 0, 0.5], ["S", "4i", 0.2007, 0, 0.2981], ["S", "4i", 0.4008, 0, 0.0996]], "relaxed_in": "r²SCAN+rVV10", "starting_structure": "a calculated one from the Alexandria database", "slab": {"atoms": 60, "thickness_A": 18.2, "surface_cell": {"a": 4.29, "b": 21.43, "gamma": 90.0}}}, "values": {"surface_energy_J_per_m2": 0.55, "ionisation_energy_eV": 4.78, "electron_affinity_eV": 2.05, "ionisation_energy_hse06_eV": 5.09, "electron_affinity_hse06_eV": 1.8, "gap_at_face_eV": 2.63, "filled_surface_states_above_valence_top_eV": 0.11, "tensile_surface_stress_averaged_over_directions_N_per_m": 0.9, "outer_atoms_move_out_from_slab_middle_A": {"Sr": -0.06, "S": -0.01, "Se": 0.09}}, "ground_state": {"method": "r²SCAN+rVV10", "program": "dft", "energy_above_hull_meV_per_atom": 5, "magnetic_order": "none"}, "run_times": {"this_property": ["The learned potential PET-OMat, first guess at the structure, which DFT may not use (10 atoms): 8 s on 4 vCPUs (AMD EPYC).", "The learned potential PET-OMat, screening and relaxations of candidate slabs, 3 runs (at most 128 atoms): from 33 s (1 face) to 2.1 min (18 faces) on 16 vCPUs, summing to 3.2 min.", "r²SCAN+rVV10 relaxation in a fixed cell, 6 runs (4 k-points, cell with vacuum): from 28 s (40 atoms, 5 steps) to 62 s (80 atoms, 5 steps) on 16 vCPUs (AMD EPYC), summing to 3.6 min.", "r²SCAN+rVV10 single point, 9 runs (cell with vacuum): from 11 s (50 atoms, 2 k-points) to 46 s (60 atoms, 9 k-points) on 16 vCPUs (AMD EPYC), summing to 3.4 min.", "r²SCAN+rVV10 single point, 3 runs (10 atoms): from 9 s (40 k-points) to 20 s (72 k-points) on 4 vCPUs (AMD EPYC), summing to 38 s.", "r²SCAN+rVV10 single point with band energies, 3 runs (cell with vacuum): from 71 s (60 atoms, 9 k-points, bands at 14 k-points) to 87 s (80 atoms, 4 k-points, bands at 14 k-points) on 16 vCPUs (AMD EPYC), summing to 3.8 min.", "r²SCAN+rVV10 single point with band energies, 2 runs (10 atoms, bands at 1 k-point): 6 s (30 k-points) and 7 s (36 k-points) on 4 vCPUs (AMD EPYC).", "HSE06 single point with band energies (10 atoms, 36 k-points, bands at 1 k-point): 14 s on 16 vCPUs (AMD EPYC).", "HSE06 single point, 3 runs (cell with vacuum): from 45 s (40 atoms, 3 k-points) to 87 s (40 atoms, 4 k-points) on 16 vCPUs (AMD EPYC), summing to 3.5 min.", "Together these used 4.8 vCPU-hours.", "These runs were for 3 cuts of its faces together."]}}